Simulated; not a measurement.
{"material": "amorphous MgAl₂O₄", "defect": "interstitial Cl", "method": "These results are calculated by density functional theory, in the hybrid HSE06 unless a key names another functional. The film is modelled by 6 periodic cells, with no surface, which were chosen from 8 for a low energy and a wide gap. First the learned potential PET-MAD-S 1.6 quenched them from the melt at about 60 K/ps, with springs to keep hot anions from pairing. r²SCAN then aged each by keeping whichever of over 100 local disturbances lowered it, and r²SCAN+rVV10 relaxed it to zero stress. Plain r²SCAN then relaxed its atoms once more. Each site is a random hollow of a cell. The film only relaxes about the defect, and isn't melted or annealed with it, so an impurity that was there during growth may be bonded otherwise. The search can move the defect by a bond or more, and to another place at each charge. Our plane-wave PAW DFT code relaxed each charge at fixed volume and spin, first in r²SCAN (500 eV) from distorted starts and from the neighbouring charges' structures, and then in HSE06 (450 eV) from the best of those, at the k-point (¼, ¼, ¼), with Γ too for the band edges. Spin–orbit coupling and zero-point motion are left out. Charged cells have Kumagai and Oba's correction, and vertical levels that of Gake et al., both in our own code, with the film's dielectric constants from perturbation theory in r²SCAN, at Γ in one to three of its cells.", "known_error": "In our tests, mostly on vacancies, H and main-group guests in oxides and nitrides, a site's thermodynamic level in HSE06 moved by 0.05 eV in VASP at the same structures (root mean square), by 0.2 in a cell four times as large, and by 0.2 with 60% more starts, which moved a mean of six sites by 0.1. Most hardly moved, and a few by 1 eV or more. Those starts moved HSE06's vertical levels by 0.4 eV, and formation energies in both HSE06 and r²SCAN by 0.2, apart from two sites in Si₃N₄. Where we compared them, HSE06's gaps of such cells lay from about 1.5 eV under measured ones (SiO₂ and AlN) to about 1 over (Nb₂O₅), so whether a level near an edge is in a real film's gap isn't settled.", "check_against_measurements": "In HSE06, eleven vertical levels in amorphous oxides were 0.9 eV from measured absorption, photoemission and detrapping energies (root mean square), which misses our bar of 0.6, though an absorption also has the attraction that these leave out. The error in a change was 1.2 eV, against 2.1 for predicting none. HSE06's thermodynamic levels in two silicate glasses failed against redox potentials in melts: under 80% of pairs were in order, and changes were worse than predicting none. A melt compensates each charge and these cells don't, and the errors follow the defect's charge, by about 1 eV for each unit.", "definitions": "A level is the Fermi level at which two relaxed charges are equal in energy, whatever barrier lies between them. A vertical level keeps the atoms of its first charge, and has no attraction between electron and hole. Each method's edges are its own highest filled and lowest empty levels of the same cell with nothing added. They can be tail states, and they and the film's own traps can lie on the miscoordinated atoms that a fast quench leaves. U is the level at which a charge gains an electron less that at which it loses one. It is given only at sites where every carrier is on or beside the defect, so its mean needn't be the difference of the mean levels. A carrier counts as spread if under about half of it lies in a sphere of 15 atoms' volume. So small a cell can't hold a shallow, hydrogen-like state. A state with no unpaired electron is spin-restricted. Each method has its own state of each charge, which is the lowest that it found, except that one with a spread carrier has to be 0.7 eV lower to count, and one with a carrier trapped elsewhere 0.5 eV. Charges that weren't tried can be lower, as the film itself can trap further carriers. A bond is any contact within 0.45 Å of the covalent radii's sum that no third atom bridges at over 80°. Formation energies have the Fermi level at the method's own valence edge, and exchange atoms with Cl₂ molecules. They leave out what the glass itself gained, where undoing the defect shows a gain. An atom's spin or share is that in its Voronoi cell.", "charges_tried": ["+1", "0", "−1"], "site": "3 of 6", "place_angstrom": [4.32, 10.42, 8.53], "the_host_cells_atoms_by_number_of_bonds_in_r2scan": {"Al": {"4": 21, "5": 7, "6": 2}, "Mg": {"4": 1, "5": 12, "6": 2}, "O": {"2": 1, "3": 33, "4": 24, "5": 2}}, "structure_before_relaxing_made_from_the_r2scan_host": {"lattice_angstrom": [[10.257, -0.256, -0.118], [-0.259, 10.876, 0.151], [-0.118, 0.155, 10.275]], "positions_angstrom": {"Al1": [0.08, 9.85, 8.34], "Al2": [6.68, 8.64, 2.42], "Al3": [3.93, 1.21, 4.32], "Al4": [9.48, 2.02, 6.4], "Al5": [6.28, 7.71, 5.24], "Al6": [9.36, 8.42, 5.81], "Al7": [4.27, 3.64, 5.58], "Al8": [3.64, 8.59, 7.14], "Al9": [1.14, 7.04, 7.9], "Al10": [1.78, 1.08, 2.44], "Al11": [5.8, 4.53, 0.41], "Al12": [5.27, 0.43, 6.73], "Al13": [1.16, 3.9, 8.46], "Al14": [3.77, 10.62, 1.13], "Al15": [3.07, 3.81, 2.87], "Al16": [6.64, 5.72, 3.09], "Al17": [9.56, 0.28, 4.12], "Al18": [2.87, 5.58, 10.23], "Al19": [6.79, 10.56, 4.98], "Al20": [8.69, 4.76, 9.25], "Al21": [5.14, 2.03, 1.68], "Al22": [5.71, 8.4, 9.66], "Al23": [9.44, 7.4, 2.66], "Al24": [7.99, 2.78, 1.18], "Al25": [7.28, 2.84, 4.12], "Al26": [9.57, 4.56, 3.01], "Al27": [2.18, 1.19, 9.65], "Al28": [8.18, 6.97, 7.84], "Al29": [7.14, -0.04, 0.46], "Al30": [7.73, 10.25, 8.13], "Mg31": [1.93, 0.37, 6.34], "Mg32": [3.72, 7.47, 2.18], "Mg33": [9.62, 1.3, 9.29], "Mg34": [0.47, 7.15, 0.47], "Mg35": [3.81, 6.49, 5.07], "Mg36": [9.17, 4.87, 5.99], "Mg37": [2.66, 8.81, 10.04], "Mg38": [5.04, 6.29, 7.92], "Mg39": [1.63, 9.12, 3.28], "Mg40": [6.68, 3.42, 6.85], "Mg41": [9.62, 10.1, 1.17], "Mg42": [0.87, 3.24, 1.13], "Mg43": [4.36, 3.18, 8.61], "Mg44": [1.13, 6.76, 5.01], "Mg45": [1.37, 3.26, 5.03], "O46": [3.25, 1.27, 1.29], "O47": [4.48, 5.37, 9.58], "O48": [2.63, 7.43, 3.85], "O49": [1.04, 8.44, 9.01], "O50": [4.62, 4.54, 7.04], "O51": [3.19, 4.61, 4.5], "O52": [8.31, 3.09, 5.68], "O53": [8.67, 1.04, 7.57], "O54": [1.17, 0.63, 8.26], "O55": [7.57, 4.23, 0.18], "O56": [0.3, 1.49, 5.36], "O57": [2.46, 2.87, 9.02], "O58": [6.73, 2.59, 2.36], "O59": [9.47, 3.14, 2.0], "O60": [7.78, 7.21, 5.97], "O61": [6.44, 10.02, 9.43], "O62": [7.67, 7.18, 2.67], "O63": [0.44, 3.57, 6.93], "O64": [4.27, 2.52, 3.14], "O65": [5.5, 8.2, 1.16], "O66": [8.5, 9.8, 5.03], "O67": [2.54, 6.92, 0.66], "O68": [5.88, 3.38, 5.03], "O69": [8.71, 8.76, 7.62], "O70": [2.98, 9.26, 1.77], "O71": [1.73, 5.55, 8.79], "O72": [5.24, 2.89, 0.17], "O73": [3.17, 2.18, 5.63], "O74": [6.64, 7.19, 8.77], "O75": [5.64, 0.32, 1.32], "O76": [7.9, 4.92, 7.66], "O77": [9.32, 6.39, 9.23], "O78": [0.14, 8.65, 1.71], "O79": [5.43, 0.59, 4.91], "O80": [5.48, 1.95, 7.55], "O81": [5.45, 5.27, 1.91], "O82": [2.43, 11.02, 3.89], "O83": [-0.14, 8.08, 4.34], "O84": [3.36, -0.14, 9.6], "O85": [0.92, 1.26, 0.61], "O86": [2.45, 7.29, 6.71], "O87": [10.0, 3.5, 9.45], "O88": [0.29, 0.18, 2.87], "O89": [7.74, 9.83, 1.75], "O90": [5.58, 6.46, 4.23], "O91": [3.52, 10.31, 6.87], "O92": [0.55, 9.61, 6.58], "O93": [10.09, 6.56, 6.64], "O94": [2.58, 4.32, 1.26], "O95": [8.13, 1.36, 0.19], "O96": [7.96, 1.1, 4.1], "O97": [-0.27, 6.12, 2.09], "O98": [4.14, 8.21, 8.82], "O99": [6.49, 10.28, 6.78], "O100": [9.13, 10.2, 9.5], "O101": [7.89, 4.6, 3.61], "O102": [4.93, 7.65, 6.36], "O103": [0.27, 4.95, 4.59], "O104": [1.63, 2.76, 3.06], "O105": [6.18, 9.08, 4.08], "Cl106": [4.32, 10.42, 8.53]}}, "gap_in_hse06_ev": 5.14, "gap_in_r2scan_ev": 4.09, "levels": [{"charges": "+1/0", "above_valence_edge_in_hse06_ev": 1.74, "below_conduction_edge_in_hse06_ev": 3.4, "above_valence_edge_in_r2scan_ev": 0.68}, {"charges": "0/−1", "above_valence_edge_in_hse06_ev": 1.83, "below_conduction_edge_in_hse06_ev": 3.31, "above_valence_edge_in_r2scan_ev": 1.09}], "vertical_levels": [{"from_charge": "+1", "to_charge": "0", "above_valence_edge_in_hse06_ev": 4.88, "below_conduction_edge_in_hse06_ev": 0.26}, {"from_charge": "0", "to_charge": "−1", "above_valence_edge_in_hse06_ev": 3.88, "below_conduction_edge_in_hse06_ev": 1.26}], "u_by_charge_in_hse06_ev": {"0": 0.09}, "states_in_hse06": [{"charge": "+1", "unpaired_electrons": 0, "carriers": "on or beside the defect", "lowest_of_the_charges_tried_at_fermi_levels": "below 1.74 eV", "formation_energy_in_hse06_ev": -0.22, "formation_energy_in_r2scan_ev": 0.49, "correction_included_in_hse06_ev": 0.43, "bonds_of_the_added_Cl": "O at 1.66, Mg at 2.51 Å", "new_bonds_between_anions": ["O80–Cl106 at 1.66 Å"], "unpaired_electrons_tried_in_either_method": [0, 2], "starts": {"HSE06": 1, "r²SCAN": 32}, "largest_force_ev_per_angstrom": 0.024, "relaxed_positions_of_atoms_that_moved_over_0.15_angstrom": {"Al3": [3.75, 1.19, 4.02], "Al7": [4.28, 3.53, 5.46], "Al12": [5.02, 0.27, 6.42], "Al14": [3.86, 10.58, 1.28], "Al27": [2.18, 1.19, 9.44], "Mg31": [1.85, 0.25, 6.05], "Mg36": [9.35, 4.84, 6.06], "Mg40": [6.74, 3.93, 6.68], "Mg43": [4.24, 3.41, 8.69], "O46": [3.49, 1.04, 2.06], "O64": [4.37, 2.81, 3.23], "O68": [5.93, 3.18, 5.13], "O72": [5.05, 2.92, 0.3], "O79": [5.24, 0.46, 4.67], "O80": [4.88, 1.67, 7.6], "O81": [5.45, 5.42, 1.87], "O82": [2.08, 10.94, 4.12], "O84": [3.37, -0.01, 9.79], "O85": [1.21, 1.29, 0.61], "O88": [0.06, 0.37, 2.74], "O90": [5.63, 6.31, 4.32], "O91": [3.36, 10.17, 6.79], "O99": [6.38, 10.4, 6.7], "Cl106": [6.12, 12.88, 8.4]}}, {"charge": "0", "unpaired_electrons": 1, "carriers": "on or beside the defect", "lowest_of_the_charges_tried_at_fermi_levels": "above 1.74 eV and below 1.83 eV", "formation_energy_in_hse06_ev": 1.52, "formation_energy_in_r2scan_ev": 1.17, "bonds_of_the_added_Cl": "Mg at 2.33, Mg at 2.46 Å", "atoms_with_most_spin": [{"atom": "O80", "spin": 0.64, "from_the_added_atom_angstrom": 2.3, "bonds": "Al at 1.79, Mg at 2.07, Al at 2.21 Å"}, {"atom": "Cl106", "spin": 0.25}], "unpaired_electrons_tried_in_either_method": [1], "starts": {"HSE06": 1, "r²SCAN": 29}, "largest_force_ev_per_angstrom": 0.044, "relaxed_positions_of_atoms_that_moved_over_0.15_angstrom": {"Al3": [3.73, 1.14, 3.98], "Al7": [4.26, 3.41, 5.62], "Al10": [1.64, 1.0, 2.49], "Al12": [5.0, 0.32, 6.45], "Al14": [3.87, 10.54, 1.28], "Al27": [2.19, 1.18, 9.45], "Mg31": [1.85, 0.26, 6.05], "Mg35": [3.85, 6.31, 5.14], "Mg36": [9.34, 4.85, 6.06], "Mg39": [1.74, 8.98, 3.31], "Mg40": [6.72, 3.92, 6.7], "Mg43": [4.33, 3.33, 8.67], "O46": [3.47, 0.97, 2.05], "O51": [3.13, 4.51, 4.62], "O53": [8.8, 0.92, 7.5], "O64": [4.37, 2.73, 3.22], "O70": [3.09, 9.15, 1.84], "O72": [5.02, 2.92, 0.36], "O73": [3.05, 2.04, 5.44], "O76": [7.99, 5.07, 7.66], "O79": [5.21, 0.46, 4.67], "O80": [4.58, 1.89, 7.19], "O81": [5.45, 5.43, 1.87], "O82": [2.05, 10.87, 4.1], "O84": [3.38, -0.04, 9.79], "O85": [1.21, 1.26, 0.61], "O88": [0.02, 0.39, 2.74], "O91": [3.37, 10.15, 6.79], "O95": [8.3, 1.3, 0.3], "O99": [6.35, 10.42, 6.71], "Cl106": [6.28, 13.19, 8.53]}}, {"charge": "−1", "unpaired_electrons": 0, "lowest_of_the_charges_tried_at_fermi_levels": "above 1.83 eV", "formation_energy_in_hse06_ev": 3.35, "formation_energy_in_r2scan_ev": 2.26, "correction_included_in_hse06_ev": -0.02, "bonds_of_the_added_Cl": "Mg at 2.29, Mg at 2.56 Å", "other_minima": [{"uncorrected_energy_over_this_in_hse06_ev": 0.29, "unpaired_electrons": 0}], "unpaired_electrons_tried_in_either_method": [0], "starts": {"HSE06": 2, "r²SCAN": 18}, "largest_force_ev_per_angstrom": 0.024, "relaxed_positions_of_atoms_that_moved_over_0.15_angstrom": {"Al3": [3.7, 1.11, 3.95], "Al7": [4.24, 3.25, 5.76], "Al10": [1.62, 0.97, 2.47], "Al12": [4.96, 0.42, 6.48], "Al14": [3.87, 10.51, 1.28], "Al17": [9.4, 0.33, 4.08], "Al19": [6.63, 10.56, 4.91], "Al27": [2.19, 1.18, 9.45], "Al30": [7.65, 10.28, 8.0], "Mg31": [1.85, 0.27, 6.02], "Mg32": [3.79, 7.27, 2.18], "Mg35": [3.88, 6.2, 5.18], "Mg36": [9.33, 4.85, 6.06], "Mg39": [1.76, 8.94, 3.3], "Mg40": [6.67, 3.95, 6.66], "O46": [3.45, 0.94, 2.03], "O48": [2.72, 7.25, 3.89], "O51": [3.11, 4.44, 4.65], "O53": [8.81, 0.89, 7.47], "O55": [7.57, 4.32, 0.31], "O56": [0.17, 1.54, 5.27], "O64": [4.37, 2.69, 3.17], "O70": [3.12, 9.1, 1.83], "O72": [5.06, 2.91, 0.33], "O73": [2.95, 1.99, 5.35], "O76": [7.98, 5.14, 7.6], "O79": [5.18, 0.45, 4.67], "O80": [4.63, 1.99, 7.14], "O81": [5.42, 5.43, 1.88], "O82": [2.03, 10.81, 4.05], "O84": [3.37, -0.05, 9.79], "O85": [1.19, 1.25, 0.6], "O88": [-0.01, 0.4, 2.73], "O91": [3.37, 10.18, 6.8], "O95": [8.34, 1.27, 0.38], "O96": [7.8, 1.13, 4.17], "O99": [6.32, 10.45, 6.72], "Cl106": [6.65, 13.51, 8.68]}}]}